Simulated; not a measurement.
{"formula": "KIr(PO4)2", "space_group": "C2/m", "property": "orbital make-up of the electronic states", "method": {"name": "r²SCAN, with Löwdin's projections of the states", "program": "our DFT code", "known_error": "In our tests on 61 crystals, our DFT code and VASP agreed within 0.05 eV on a centre and 1 point on a share nine times in ten, but another choice of orbitals often changes a share by 10 to 60% of itself, and typically moves a centre by 0.1 eV, or by 0.3 for an early metal's d and 0.7 for a metal's p."}, "notes": ["Our DFT code projects the states on free atoms' orbitals, made orthogonal by Löwdin's method, and our own script averages over energy, so counts and shares are approximate.", "A shell's centre is the mean energy of the middle 80% of its filled states, over all its element's atoms, and its marks are the means around their 10% and 90% points. Its count includes its share of the bonds, so a formally empty shell has one too.", "What a shell has below the lowest energy that is counted, as in the 2s bands of N, O and F, is left out, so its count can be short.", "Energies are from the valence-band top, and states are counted down to −12 eV, or −17 for K 3p. A shell may have gaps between its marks, so its centre is a mean and needn't be a level. Weight in a distant band can pull a mark far out, and the centre too.", "The shares of the highest filled and the lowest empty state are means over any states that are degenerate with them. Those within 0.3 eV can differ, since a flatter band nearby can outweigh that state.", "The rest of the states lies in shells that aren't named, such as most elements' outer s, or in no orbital, as between the atoms. Most metals' empty p shells aren't projected on, so their neighbours' counts and shares take in part of that weight.", "These states are calculated without spin–orbit coupling, which would split Ir 5d, and could mix or swap the make-up of the band edges.", "The remaining notes are on the crystal's structure and ground state.", "The ground state's two gaps alone don't show whether spin–orbit coupling has inverted the bands.", "With spin–orbit coupling a gap in r²SCAN is usually too narrow, unless the bands are inverted, so it needn't be nearer the real one than the gap without.", "The magnetic orders were compared without spin–orbit coupling, which is strong on Ir, and can change which is lowest.", "r²SCAN can choose the wrong magnetic order, or give one to a crystal that really has none."], "caution": "The crystal's structure or ground state is in some doubt; see the notes after the results.", "structure": {"cell": {"a": 8.03, "b": 5.199, "c": 7.958, "beta": 94.89}, "sites": [["K", "2a", 0, 0, 0], ["Ir", "2c", 0, 0, 0.5], ["P", "4i", 0.3702, 0, 0.6952], ["O", "4i", 0.242, 0, 0.5366], ["O", "4i", 0.3071, 0, 0.8641], ["O", "8j", 0.0141, 0.2603, 0.3252]], "relaxed_in": "r²SCAN", "starting_structure": "a calculated one, made by putting other elements into a structure from the Materials Project or the Crystallography Open Database and relaxing it with the learned potential PET-OMat"}, "values": {"filled_shells": {"K 3p": {"electrons_per_atom": 6.0, "centre_eV": -11.04, "lower_mark_eV": -11.1, "upper_mark_eV": -11.0}, "Ir 5d": {"electrons_per_atom": 6.4, "centre_eV": -4.03, "lower_mark_eV": -8.6, "upper_mark_eV": -0.3}, "P 3p": {"electrons_per_atom": 1.1, "centre_eV": -5.61, "lower_mark_eV": -8.5, "upper_mark_eV": -2.1}, "O 2p": {"electrons_per_atom": 4.9, "centre_eV": -3.64, "lower_mark_eV": -7.8, "upper_mark_eV": -1.0}}, "shares_within_0.3_eV_of_the_valence_band_top_percent": {"O 2p": 51, "Ir 5d": 45, "P 3p": 1, "the rest": 3}, "shares_within_0.3_eV_of_the_conduction_band_bottom_percent": {"Ir 5d": 51, "O 2p": 46, "P 3p": 1, "the rest": 2}, "shares_of_the_highest_filled_state_percent": {"Ir 5d": 50, "O 2p": 46, "P 3p": 1, "the rest": 3}, "shares_of_the_lowest_empty_state_percent": {"Ir 5d": 54, "O 2p": 42, "P 3p": 1, "the rest": 2}}, "ground_state": {"method": "r²SCAN", "program": "our DFT code", "energy_above_hull_meV_per_atom": 8, "magnetic_order": "antiferromagnetic"}, "notes_on_the_results": {"notes": ["The highest energy at which K 3p holds most of the states is −10.96 eV, and the next band begins 0.70 eV above that.", "The remaining notes are on the crystal's structure and ground state.", "In its magnetic order, a distortion strains the crystal by up to 0.2% and shifts atoms by up to 0.01 Å, which is averaged out in the structure that is given.", "Without a U, the gap in r²SCAN of a compound with moments on an open d shell can be several times too narrow.", "By the formula's charges, its Ir has four 5d electrons, and in an octahedron spin–orbit coupling usually leaves such an ion with no moment (J = 0). So the real crystal may well have no moments on Ir, and no order of them. In our tests K₂OsBr₆ and Ba₂YIrO₆ kept their moments even with the coupling, though both are really non-magnetic (Warzanowski et al., doi:10.1103/PhysRevB.108.125120, 2023; and Hammerath et al., arXiv:1707.06027, 2017)."]}, "run_times": {"this_property": ["Our DFT code, r²SCAN single point with density of states (24 atoms, 112 k-points, 588-point k-mesh for the density of states, spin-polarised): 1.9 min on 16 vCPUs (Intel Xeon)."]}}